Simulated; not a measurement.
{"material": "amorphous Al₅₄Sc₂₈La₁₈ oxide", "family": "amorphous high-κ oxides", "design": {"base": "Al", "second": "Sc", "second_percent": 28, "third": "La", "third_percent": 18, "fourth": null, "fourth_percent": 0, "nitrogen": 0}, "nominal_atomic_percent": {"Al": 21.6, "La": 7.2, "O": 60.0, "Sc": 11.2}, "method": "One cell of this glass, which learned potentials quenched from the melt and DFT then relaxed. One cell's values scatter about the glass's. Springs kept the hot anions from pairing. So fast a quench leaves more disorder than a real glass has, and the composition may really crystallise or unmix. VASP then calculated the cells in r²SCAN+rVV10 at one k-point, without spin. A cell counts as relaxed if no force is over 0.15 eV/Å. A learned potential proposes how the ions follow a strain or a field, and directions in which it slides are pinned. That can leave one cell's modulus a fifth too high. The moduli are Voigt's averages, an upper bound. Neighbours are counted within 1.32 times the cation's usual distance to its three nearest anions, and their means are over the cations. The mean bond length averages each kind of bond's median. The formation energy is from the elements' crystals and molecules, whose runs had their own cutoff and k-meshes, with no correction. The electrons' responses are plain r²SCAN's. The spectrum is of independent electrons on a finer mesh, with the empty bands raised by HSE06's shift. Tauc's line is fitted where α is 30,000 to 200,000 per cm, and no gap is given where it ends well below the cells' lowest transitions. The index is at 633 nm, from ε∞ in a finite field, with that spectrum's dispersion.", "check_against_measurements": {"summary": "Against measurements on dense films and bulk glasses of oxides and oxynitrides, this method's mean error, and its root-mean-square error in a change, were: density 1% low and 5% (45 cases); Young's modulus 18% low and 21% (29 cases); index 1% high and 3% (34 cases); dielectric constant κ 3% low and 37% (76 cases); Tauc gap 13% low and 23% (31 cases, and 1 with no value). Over amorphous materials of all sorts, they were 1% high and 2% for 50 bond lengths, and 1% high and 13% for 53 coordination numbers. No formation energy or thermal conductivity was compared.", "properties": {"density": {"bar": "met", "least_change_taken_as_resolved": "12%"}, "Young's modulus": {"bar": "missed, with an error in a change of 21% (23% among films), against a bar of 11% and 64% for predicting no change", "least_change_taken_as_resolved": "26%"}, "refractive index": {"bar": "missed, with an error in a change of 4.1% among films, against a bar of 3.5% and 19% for predicting no change", "least_change_taken_as_resolved": "7%"}, "dielectric constant κ": {"bar": "missed, with an error in a change of 37% (45% among films), against a bar of 15% and 90% for predicting no change", "least_change_taken_as_resolved": "57%"}, "Tauc gap": {"bar": "missed, with an error in a change of 23%, against a bar of 9% and 39% for predicting no change", "least_change_taken_as_resolved": "26%"}, "mean bond length": {"bar": "missed, with an error in a change of 2.7% among films, against a bar of 2% and 22% for predicting no change", "least_change_taken_as_resolved": "4%"}, "mean coordination number": {"bar": "missed, with an error in a change of 13% (15% among films), against a bar of 10% and 69% for predicting no change", "least_change_taken_as_resolved": "17%"}}}, "atoms_in_the_cell": {"Al": 21, "La": 7, "O": 60, "Sc": 12}, "density_g_per_cm3": 3.987, "youngs_modulus_gpa": 109.708, "mean_coordination": 5.225, "mean_bond_length_angstrom": 2.072, "formation_energy_ev_per_atom": -3.487, "static_dielectric_constant": 16.06, "refractive_index": 1.868, "tauc_gap_ev": 5.488, "bulk_modulus_gpa": 106.188, "shear_modulus_gpa": 41.312, "electronic_dielectric_constant": 3.408, "hse06_gap_between_levels_at_gamma_ev": 5.33, "failures": [], "structure_from_the_learned_potential": {"cubic_cell_side_angstrom": 10.819, "positions_angstrom": {"Al": [[10.201, 10.693, 7.182], [0.375, 2.177, 8.944], [4.14, 2.847, 1.7], [8.077, 2.113, 8.097], [7.103, 10.44, 7.715], [8.172, 10.52, 4.627], [7.177, 4.805, 4.476], [5.903, 8.905, 3.227], [3.911, 9.539, 8.557], [2.414, 0.309, 0.314], [7.217, 2.195, 2.594], [1.595, 8.13, 7.392], [3.451, 5.391, 0.431], [7.189, 7.029, 0.93], [0.605, 5.713, 4.011], [7.578, 5.201, 7.864], [6.637, 8.136, 9.175], [10.149, 6.406, 6.617], [9.074, 2.235, 0.17], [10.629, 0.152, 1.904], [4.815, 0.344, 2.484]], "La": [[9.668, 9.254, 9.955], [2.044, 4.47, 6.486], [0.003, 5.587, 9.792], [9.847, 2.623, 4.791], [7.172, 7.767, 6.005], [5.361, 2.905, 6.42], [4.253, 5.994, 3.519]], "O": [[7.144, 10.183, 5.983], [3.763, 1.841, 5.17], [3.44, 10.008, 10.227], [2.689, 3.266, 2.606], [1.855, 10.661, 4.71], [4.204, 5.154, 6.876], [4.432, 2.505, 10.786], [3.268, 0.891, 1.815], [5.527, 4.32, 4.384], [7.492, 2.579, 0.858], [7.914, 6.19, 3.746], [9.456, 2.44, 9.282], [2.99, 6.939, 1.022], [7.106, 3.757, 8.755], [1.091, 10.141, 0.95], [0.248, 9.258, 7.778], [3.333, 10.233, 7.056], [9.177, 5.888, 8.017], [8.469, 2.633, 6.486], [5.195, 7.525, 10.132], [8.93, 6.866, 1.514], [9.629, 7.743, 5.524], [0.35, 7.638, 10.727], [5.01, 10.355, 3.999], [7.212, 5.311, 0.522], [1.943, 4.487, 0.232], [0.56, 1.117, 7.587], [9.531, 0.599, 0.597], [10.24, 9.596, 2.926], [4.182, 4.906, 9.697], [8.111, 1.044, 3.535], [7.629, 9.045, 3.73], [3.332, 2.501, 7.74], [10.597, 5.137, 5.487], [5.662, 9.451, 8.377], [7.652, 8.27, 10.61], [1.564, 1.665, 10.272], [5.868, 7.462, 2.054], [9.817, 10.668, 5.447], [1.06, 3.758, 8.634], [7.345, 5.14, 6.156], [6.485, 6.596, 8.169], [2.257, 5.456, 4.382], [4.661, 4.585, 1.454], [3.118, 7.927, 8.291], [5.483, 1.983, 2.551], [5.176, 7.911, 4.665], [8.802, 0.301, 8.16], [10.671, 4.608, 2.88], [9.949, 3.723, 0.627], [6.497, 1.294, 7.969], [3.047, 8.722, 2.809], [0.395, 1.649, 2.64], [0.396, 7.315, 3.316], [7.976, 8.781, 8.125], [1.894, 8.187, 5.661], [1.249, 2.526, 5.32], [7.959, 3.625, 3.369], [0.829, 6.534, 7.604], [5.611, 9.903, 1.62]], "Sc": [[2.964, 3.142, 9.559], [4.46, 6.375, 8.381], [4.383, 8.506, 0.797], [2.439, 1.088, 6.563], [0.408, 9.197, 4.73], [6.076, 3.849, 10.571], [8.761, 4.89, 1.916], [1.399, 8.16, 1.69], [3.466, 9.312, 4.836], [9.147, 7.727, 3.279], [2.279, 1.659, 3.799], [0.912, 3.425, 1.672]]}}, "structure_relaxed_by_dft": {"cubic_cell_side_angstrom": 10.817, "positions_angstrom": {"Al": [[10.191, 10.695, 7.177], [0.366, 2.177, 8.947], [4.144, 2.842, 1.703], [8.068, 2.113, 8.093], [7.098, 10.435, 7.723], [8.169, 10.52, 4.628], [7.185, 4.801, 4.468], [5.91, 8.9, 3.229], [3.909, 9.544, 8.561], [2.414, 0.313, 0.319], [7.214, 2.191, 2.586], [1.6, 8.13, 7.398], [3.447, 5.395, 0.427], [7.18, 7.025, 0.93], [0.603, 5.705, 4.011], [7.574, 5.2, 7.853], [6.639, 8.126, 9.176], [10.149, 6.4, 6.625], [9.059, 2.237, 0.165], [10.627, 0.155, 1.903], [4.814, 0.342, 2.489]], "La": [[9.657, 9.256, 9.965], [2.049, 4.467, 6.483], [0.001, 5.578, 9.804], [9.843, 2.624, 4.789], [7.182, 7.768, 6.006], [5.359, 2.894, 6.409], [4.25, 5.985, 3.511]], "O": [[7.143, 10.19, 5.986], [3.761, 1.839, 5.162], [3.444, 10.012, 10.23], [2.686, 3.261, 2.593], [1.858, 10.659, 4.72], [4.208, 5.157, 6.882], [4.422, 2.507, 10.784], [3.271, 0.887, 1.813], [5.535, 4.315, 4.374], [7.475, 2.57, 0.849], [7.93, 6.171, 3.716], [9.444, 2.45, 9.274], [2.997, 6.94, 1.031], [7.089, 3.759, 8.738], [1.093, 10.143, 0.953], [0.25, 9.261, 7.761], [3.327, 10.228, 7.058], [9.175, 5.883, 8.025], [8.432, 2.627, 6.47], [5.203, 7.507, 10.139], [8.931, 6.872, 1.504], [9.631, 7.733, 5.53], [0.344, 7.635, 10.727], [5.01, 10.348, 4.004], [7.205, 5.306, 0.525], [1.936, 4.498, 0.231], [0.551, 1.126, 7.581], [9.534, 0.602, 0.588], [10.255, 9.589, 2.922], [4.167, 4.911, 9.687], [8.11, 1.041, 3.528], [7.639, 9.04, 3.736], [3.329, 2.51, 7.725], [10.592, 5.134, 5.487], [5.658, 9.436, 8.377], [7.649, 8.269, 10.611], [1.557, 1.667, 10.271], [5.871, 7.46, 2.06], [9.815, 10.664, 5.441], [1.058, 3.755, 8.632], [7.353, 5.17, 6.142], [6.491, 6.594, 8.166], [2.256, 5.445, 4.374], [4.659, 4.583, 1.444], [3.115, 7.936, 8.304], [5.481, 1.981, 2.555], [5.188, 7.898, 4.662], [8.798, 0.307, 8.156], [10.669, 4.605, 2.877], [9.938, 3.716, 0.63], [6.49, 1.288, 7.989], [3.041, 8.725, 2.818], [0.393, 1.647, 2.645], [0.399, 7.307, 3.317], [7.979, 8.783, 8.131], [1.898, 8.18, 5.663], [1.251, 2.53, 5.316], [7.957, 3.615, 3.362], [0.836, 6.532, 7.603], [5.613, 9.894, 1.63]], "Sc": [[2.967, 3.147, 9.549], [4.463, 6.382, 8.374], [4.383, 8.504, 0.798], [2.434, 1.086, 6.556], [0.418, 9.192, 4.737], [6.069, 3.849, 10.569], [8.76, 4.906, 1.935], [1.39, 8.163, 1.689], [3.474, 9.3, 4.831], [9.154, 7.729, 3.266], [2.273, 1.663, 3.798], [0.911, 3.422, 1.663]]}}, "run_times": ["melt and quench on the learned potential PET-MAD-S 1.6 (with VASP's single points, to correct its pressure), 6 runs (100 atoms): 4,885 to 7,378 s each on 4 vCPUs (AMD EPYC).", "r²SCAN+rVV10 relaxation in VASP, 6 runs (100 atoms): 449 to 1,501 s each on 16 vCPUs (AMD EPYC).", "r²SCAN response to a field in VASP, 4 runs (100 atoms): 1,866 to 3,289 s each on 16 vCPUs (AMD EPYC, Intel Xeon).", "r²SCAN+rVV10 force constants in VASP, 4 runs (100 atoms): 665 to 1,158 s each on 16 vCPUs (AMD EPYC, Intel Xeon).", "r²SCAN+rVV10 elastic constants in VASP, 6 runs (100 atoms): 1,132 to 1,571 s each on 16 vCPUs (AMD EPYC, Intel Xeon).", "HSE06 levels in VASP, 4 runs (100 atoms): 176 to 340 s each on 16 vCPUs (AMD EPYC, Intel Xeon).", "r²SCAN optical spectrum in VASP, 4 runs (100 atoms): 724 to 946 s each on 16 vCPUs (AMD EPYC, Intel Xeon)."]}